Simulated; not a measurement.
{"formula": "Sb2F7", "space_group": "P2_1/m", "property": "relaxed structure and formation energy", "method": {"name": "r²SCAN+rVV10", "program": "our DFT code", "known_error": "On crystals of molecules or chains in our tests, it missed measured formation enthalpies by 0.07 eV per atom and volumes by 3% on average; but in 131 F-rich crystals, r²SCAN+rVV10, mostly without a U, made every volume smaller than the measured one, by 6% on average. Its competing phases and elements may have used any of our builds. Put on one zero, their energies agreed within 0.13 meV per atom in nine of ten, but about one magnetic run in fifty ended in another state."}, "notes": ["A learned potential took the relaxation's first steps, and DFT finished it. No distortion of lower symmetry was looked for, except any that an order of spins or orbitals brings, so the crystal may be unstable against one.", "The values with spin–orbit coupling rest on a further run, with no atom moved. All the others leave it out. In our tests on six compounds, our DFT code and VASP differed by 0.01 eV per atom on average in the coupling's effect on the formation energy.", "The hull is built from a list of measured and predicted phases of these elements, in the same method. Most of those were relaxed by a learned potential and then loosely by DFT, which in a few left the potential's cell as it was.", "A label such as Sb1 counts that element's sites, in the structure's order.", "The formation energy is relative to rhombohedral Sb and F₂ molecules.", "Our list of phases has no other structure of this formula, so none was compared.", "The gap of a halide in r²SCAN+rVV10 is typically 25 to 35% too narrow, by our tests."], "structure": {"cell": {"a": 4.664, "b": 10.726, "c": 10.687, "beta": 95.44}, "sites": [["Sb", "2e", 0.0788, 0.25, 0.4776], ["Sb", "2e", 0.6478, 0.25, 0.0795], ["Sb", "4f", 0.3055, 0.5608, 0.2274], ["F", "2e", 0.3424, 0.25, 0.624], ["F", "2e", 0.3667, 0.25, 0.935], ["F", "2e", 0.8087, 0.25, 0.3344], ["F", "2e", 0.8511, 0.25, 0.7868], ["F", "4f", 0.0905, 0.0091, 0.7829], ["F", "4f", 0.1367, 0.6246, 0.4476], ["F", "4f", 0.2434, 0.5803, 0.0414], ["F", "4f", 0.2955, 0.1241, 0.4062], ["F", "4f", 0.367, 0.129, 0.1512]], "relaxed_in": "r²SCAN+rVV10", "before_relaxation": {"source": "a calculated one from the Materials Project", "space_group": "P2_1/m", "cell": {"a": 4.7, "b": 10.739, "c": 10.738, "beta": 95.22}, "sites": [["Sb", "2e", 0.0726, 0.25, 0.4765], ["Sb", "2e", 0.6384, 0.25, 0.0779], ["Sb", "4f", 0.3075, 0.5603, 0.229], ["F", "2e", 0.3341, 0.25, 0.622], ["F", "2e", 0.3532, 0.25, 0.9374], ["F", "2e", 0.8063, 0.25, 0.3337], ["F", "2e", 0.8394, 0.25, 0.7837], ["F", "4f", 0.0878, 0.012, 0.7831], ["F", "4f", 0.1422, 0.6249, 0.4487], ["F", "4f", 0.2519, 0.5837, 0.0438], ["F", "4f", 0.2885, 0.1241, 0.4052], ["F", "4f", 0.3644, 0.1275, 0.1515]]}}, "values": {"formation_energy_eV_per_atom": -2.521, "energy_above_hull_meV_per_atom": 0, "cohesive_energy_eV_per_atom": 3.83, "band_gap_eV": 4.47, "gap_is_direct": false, "least_direct_gap_eV": 4.53, "density_g_per_cm3": 4.7, "volume_Å3_per_atom": 14.78, "magnetic_order": "none", "formation_energy_with_spin_orbit_eV_per_atom": -2.511, "band_gap_with_spin_orbit_eV": 4.47, "least_direct_gap_with_spin_orbit_eV": 4.53, "dimensions_of_bonding": 1, "is_polar": false, "nearest_neighbours_Å": {"Sb–F": 1.89}, "neighbours": {"Sb1": "6 F (3 at 1.89 and 3 at 1.90 Å) [SbF₆ octahedron]", "Sb2": "6 F (3 at 1.93 to 2.04, 2 at 2.32 and 1 at 2.76 Å)", "Sb3": "6 F (4 at 1.92 to 2.22 and 2 at 2.64 to 2.76 Å) [1 more F at 2.88 Å]", "F1, F2 and F5": "1 Sb at 1.90 to 1.93 Å", "F3, F6 and F8": "2 Sb (1 at 1.89 to 1.90 and 1 at 2.64 to 2.76 Å) (141 to 154° apart)", "F4 and F9": "2 Sb at 2.04 to 2.22 Å (140 to 146° apart)", "F7": "2 Sb at 1.99 and 2.32 Å (128° apart)"}, "shortest_distances_of_other_pairs_Å": {"Sb–Sb": 3.88}, "lowest_mixture_of_other_formulas": [{"formula": "Sb4F15", "space_group": "Pca2_1", "share_of_atoms": 0.704, "formation_energy_eV_per_atom": -2.51, "structure_is_from": "the Materials Project"}, {"formula": "SbF3", "space_group": "Ama2", "share_of_atoms": 0.296, "formation_energy_eV_per_atom": -2.51, "structure_is_from": "the Materials Project"}], "energy_above_that_mixture_meV_per_atom": -11}, "notes_on_the_results": {"notes": ["Through its 6 F, each Sb shares corners with 5 Sb (Sb–F–Sb 128 to 154°).", "The strongest bonds, judged by their lengths, form chains and separate SbF₆ groups, and the shortest contact between those is Sb–F at 2.64 Å.", "The relaxed crystal is itself among the listed phases, one from the Materials Project, and the Materials Project or the COD lists a sample in its space group.", "No moments survive from a start with parallel spins.", "The band gap is indirect, from the zone-boundary point k = (0.5, 0, 0) to Γ. The least direct gap lies at the zone-boundary point k = (0.5, 0, 0). Here k is in the reciprocal axes of the conventional cell."]}, "run_times": {"relaxation_and_ground_state": ["The learned potential PET-MAD, first guess at the structure, which DFT may not use (36 atoms): 13 s on 4 vCPUs (Intel Xeon).", "Our DFT code, r²SCAN+rVV10 single point, 2 runs (36 atoms): 17 s (12 k-points) and 44 s (20 k-points, spin-polarised) on 4 vCPUs (Intel Xeon 6975P-C).", "Our DFT code, r²SCAN+rVV10 relaxation, 2 runs (36 atoms): 3 s (72 k-points, 2 steps) and 5 s (20 k-points, 11 steps) on one H100 GPU.", "Our DFT code, r²SCAN+rVV10 single point with band energies (36 atoms, 20 k-points, bands at 75 k-points): 3 s on one H100 GPU.", "Our DFT code, r²SCAN+rVV10 single point with band energies (36 atoms, 20 k-points, bands at 10 k-points): 23 s on 4 vCPUs (AMD EPYC 9R14).", "Our DFT code, r²SCAN+rVV10+SOC single point with band energies (36 atoms, 12 k-points, bands at 12 k-points): 23 s on 16 vCPUs (AMD EPYC).", "Together these used 13 vCPU-minutes and 12 s of an H100."]}}